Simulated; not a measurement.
{"material": "amorphous Al₅₉Y₂₈Hf₁₃ oxide", "family": "amorphous high-κ oxides", "design": {"base": "Al", "second": "Hf", "second_percent": 13, "third": "Y", "third_percent": 28, "fourth": null, "fourth_percent": 0, "nitrogen": 0}, "nominal_atomic_percent": {"Al": 23.0, "Hf": 5.07, "O": 61.01, "Y": 10.92}, "method": "One cell of this glass, which learned potentials quenched from the melt and DFT then relaxed. One cell's values scatter about the glass's. Springs kept the hot anions from pairing. So fast a quench leaves more disorder than a real glass has, and the composition may really crystallise or unmix. VASP then calculated the cells in r²SCAN+rVV10 at one k-point, without spin. A cell counts as relaxed if no force is over 0.15 eV/Å. A learned potential proposes how the ions follow a strain or a field, and directions in which it slides are pinned. That can leave one cell's modulus a fifth too high. The moduli are Voigt's averages, an upper bound. Neighbours are counted within 1.32 times the cation's usual distance to its three nearest anions, and their means are over the cations. The mean bond length averages each kind of bond's median. The formation energy is from the elements' crystals and molecules, whose runs had their own cutoff and k-meshes, with no correction. The electrons' responses are plain r²SCAN's. The spectrum is of independent electrons on a finer mesh, with the empty bands raised by HSE06's shift. Tauc's line is fitted where α is 30,000 to 200,000 per cm, and no gap is given where it ends well below the cells' lowest transitions. The index is at 633 nm, from ε∞ in a finite field, with that spectrum's dispersion.", "check_against_measurements": {"summary": "Against measurements on dense films and bulk glasses of oxides and oxynitrides, this method's mean error, and its root-mean-square error in a change, were: density 1% low and 5% (45 cases); Young's modulus 18% low and 21% (29 cases); index 1% high and 3% (34 cases); dielectric constant κ 3% low and 37% (76 cases); Tauc gap 13% low and 23% (31 cases, and 1 with no value). Over amorphous materials of all sorts, they were 1% high and 2% for 50 bond lengths, and 1% high and 13% for 53 coordination numbers. No formation energy or thermal conductivity was compared.", "properties": {"density": {"bar": "met", "least_change_taken_as_resolved": "12%"}, "Young's modulus": {"bar": "missed, with an error in a change of 21% (23% among films), against a bar of 11% and 64% for predicting no change", "least_change_taken_as_resolved": "26%"}, "refractive index": {"bar": "missed, with an error in a change of 4.1% among films, against a bar of 3.5% and 19% for predicting no change", "least_change_taken_as_resolved": "7%"}, "dielectric constant κ": {"bar": "missed, with an error in a change of 37% (45% among films), against a bar of 15% and 90% for predicting no change", "least_change_taken_as_resolved": "57%"}, "Tauc gap": {"bar": "missed, with an error in a change of 23%, against a bar of 9% and 39% for predicting no change", "least_change_taken_as_resolved": "26%"}, "mean bond length": {"bar": "missed, with an error in a change of 2.7% among films, against a bar of 2% and 22% for predicting no change", "least_change_taken_as_resolved": "4%"}, "mean coordination number": {"bar": "missed, with an error in a change of 13% (15% among films), against a bar of 10% and 69% for predicting no change", "least_change_taken_as_resolved": "17%"}}}, "atoms_in_the_cell": {"Al": 23, "Hf": 5, "O": 61, "Y": 11}, "density_g_per_cm3": 4.958, "youngs_modulus_gpa": 150.174, "mean_coordination": 5.59, "mean_bond_length_angstrom": 2.039, "formation_energy_ev_per_atom": -3.489, "bulk_modulus_gpa": 118.402, "shear_modulus_gpa": 58.27, "failures": [], "structure_from_the_learned_potential": {"cubic_cell_side_angstrom": 10.516, "positions_angstrom": {"Al": [[8.412, 7.389, 8.452], [4.471, 8.795, 8.396], [6.845, 8.171, 5.639], [0.884, 5.147, 3.818], [0.056, 1.86, 10.344], [0.272, 7.53, 0.767], [2.599, 8.627, 2.206], [0.173, 2.139, 7.811], [2.905, 1.35, 1.829], [7.157, 5.001, 5.909], [0.113, 4.932, 9.081], [1.054, 7.332, 8.356], [10.271, 0.943, 2.181], [9.544, 5.762, 2.104], [6.868, 1.126, 5.684], [5.583, 2.46, 0.065], [9.508, 6.925, 5.404], [3.492, 4.359, 2.409], [4.726, 6.654, 6.889], [9.814, 8.412, 3.246], [6.124, 4.89, 9.074], [0.996, 4.018, 1.161], [7.973, 3.37, 1.066]], "Hf": [[5.664, 2.754, 3.505], [1.912, 4.845, 6.691], [5.025, 10.126, 0.489], [7.403, 2.414, 8.252], [4.14, 10.208, 4.32]], "O": [[1.251, 2.095, 1.374], [3.309, 6.269, 5.892], [2.489, 0.42, 3.328], [7.427, 9.94, 5.633], [8.339, 7.602, 6.68], [6.197, 1.107, 7.362], [0.86, 4.017, 5.126], [1.762, 5.592, 8.675], [0.635, 9.017, 7.776], [5.064, 4.759, 3.061], [10.271, 6.513, 3.669], [9.932, 6.561, 8.887], [7.059, 4.316, 7.526], [0.416, 5.795, 0.9], [5.112, 1.392, 5.073], [7.239, 6.431, 9.294], [3.994, 10.397, 8.939], [4.692, 5.674, 8.278], [6.397, 2.759, 1.635], [5.54, 8.655, 4.371], [10.482, 3.665, 10.271], [2.697, 4.431, 0.87], [6.77, 9.141, 1.156], [3.031, 10.516, 6.021], [5.139, 0.197, 2.565], [2.959, 8.491, 3.979], [2.856, 3.11, 6.569], [5.284, 3.049, 8.934], [10.342, 8.727, 5.022], [0.348, 1.126, 6.44], [6.049, 6.359, 5.65], [2.508, 5.423, 3.409], [10.452, 1.624, 3.768], [8.05, 4.986, 1.752], [2.964, 7.943, 7.967], [5.48, 8.293, 7.069], [9.091, 1.96, 1.165], [8.329, 1.974, 6.427], [9.28, 1.571, 8.884], [10.461, 4.196, 2.655], [3.767, 7.345, 1.759], [9.251, 10.001, 2.527], [0.148, 3.888, 7.64], [5.383, 5.275, 0.203], [8.527, 9.094, 8.852], [6.774, 3.705, 4.828], [8.13, 7.884, 4.086], [1.438, 7.894, 10.066], [4.946, 8.252, 10.002], [7.401, 1.495, 3.92], [0.085, 0.111, 0.391], [2.958, 9.962, 1.031], [7.445, 3.595, 9.943], [3.523, 2.69, 2.998], [6.503, 0.908, 10.157], [0.651, 6.612, 6.44], [1.345, 1.626, 9.031], [0.87, 8.389, 2.195], [4.117, 1.621, 0.546], [8.805, 5.253, 5.411], [9.116, 7.467, 1.438]], "Y": [[1.881, 8.485, 5.907], [7.187, 9.871, 3.263], [1.807, 10.028, 9.507], [9.077, 3.057, 4.65], [6.748, 6.837, 0.82], [4.126, 1.637, 7.553], [3.509, 6.278, 10.186], [4.372, 6.69, 3.879], [1.766, 1.814, 4.925], [9.371, 9.973, 6.802], [8.389, 10.274, 0.089]]}}, "structure_relaxed_by_dft": {"cubic_cell_side_angstrom": 10.51, "positions_angstrom": {"Al": [[8.4, 7.38, 8.452], [4.463, 8.791, 8.387], [6.835, 8.162, 5.645], [0.885, 5.149, 3.819], [0.056, 1.863, 10.338], [0.272, 7.523, 0.764], [2.604, 8.608, 2.199], [0.16, 2.14, 7.801], [2.908, 1.357, 1.822], [7.156, 4.994, 5.912], [0.102, 4.93, 9.074], [1.056, 7.328, 8.34], [10.27, 0.943, 2.179], [9.533, 5.76, 2.11], [6.861, 1.128, 5.679], [5.582, 2.473, 0.066], [9.496, 6.928, 5.397], [3.515, 4.371, 2.385], [4.719, 6.644, 6.89], [9.814, 8.401, 3.237], [6.135, 4.877, 9.074], [0.995, 4.023, 1.16], [7.972, 3.368, 1.067]], "Hf": [[5.663, 2.749, 3.501], [1.906, 4.848, 6.69], [5.025, 10.124, 0.483], [7.385, 2.397, 8.253], [4.144, 10.205, 4.313]], "O": [[1.252, 2.099, 1.371], [3.306, 6.26, 5.889], [2.504, 0.438, 3.329], [7.414, 9.933, 5.633], [8.329, 7.598, 6.68], [6.169, 1.11, 7.342], [0.86, 4.019, 5.127], [1.754, 5.587, 8.67], [0.636, 9.019, 7.777], [5.081, 4.77, 3.059], [10.269, 6.516, 3.667], [9.927, 6.563, 8.875], [7.071, 4.312, 7.53], [0.406, 5.792, 0.9], [5.106, 1.391, 5.055], [7.231, 6.421, 9.301], [3.985, 10.388, 8.941], [4.701, 5.664, 8.279], [6.403, 2.748, 1.636], [5.539, 8.646, 4.367], [10.471, 3.665, 10.266], [2.694, 4.435, 0.86], [6.763, 9.133, 1.152], [3.041, 10.507, 6.024], [5.143, 0.196, 2.561], [2.958, 8.492, 3.968], [2.857, 3.114, 6.567], [5.286, 3.049, 8.924], [10.336, 8.728, 5.017], [0.35, 1.125, 6.433], [6.048, 6.353, 5.657], [2.509, 5.411, 3.394], [10.449, 1.628, 3.762], [8.037, 4.985, 1.753], [2.963, 7.923, 7.956], [5.471, 8.287, 7.059], [9.088, 1.959, 1.165], [8.326, 1.954, 6.435], [9.274, 1.572, 8.885], [10.453, 4.197, 2.657], [3.789, 7.338, 1.758], [9.253, 9.993, 2.522], [0.142, 3.887, 7.634], [5.374, 5.246, 0.21], [8.516, 9.089, 8.846], [6.763, 3.687, 4.85], [8.128, 7.871, 4.094], [1.439, 7.89, 10.059], [4.937, 8.247, 9.992], [7.4, 1.49, 3.919], [0.088, 0.112, 0.388], [2.962, 9.956, 1.04], [7.43, 3.59, 9.943], [3.542, 2.7, 2.974], [6.5, 0.914, 10.143], [0.648, 6.615, 6.437], [1.341, 1.632, 9.019], [0.875, 8.382, 2.189], [4.119, 1.621, 0.539], [8.8, 5.253, 5.398], [9.113, 7.471, 1.45]], "Y": [[1.875, 8.502, 5.901], [7.193, 9.856, 3.263], [1.804, 10.029, 9.507], [9.078, 3.053, 4.651], [6.717, 6.827, 0.839], [4.099, 1.64, 7.572], [3.506, 6.27, 10.168], [4.368, 6.682, 3.891], [1.77, 1.823, 4.927], [9.363, 9.972, 6.8], [8.381, 10.266, 0.087]]}}, "run_times": ["melt and quench on the learned potential PET-MAD-S 1.6 (with VASP's single points, to correct its pressure), 6 runs (100 atoms): 3,702 to 6,411 s each on 4 vCPUs (AMD EPYC, Intel Xeon).", "r²SCAN+rVV10 relaxation in VASP, 6 runs (100 atoms): 254 to 490 s each on 16 vCPUs (AMD EPYC, Intel Xeon).", "r²SCAN response to a field in VASP, 4 runs (100 atoms): 746 to 1,365 s each on 16 vCPUs (AMD EPYC, Intel Xeon).", "r²SCAN+rVV10 force constants in VASP, 4 runs (100 atoms): 545 to 1,267 s each on 16 vCPUs (AMD EPYC).", "r²SCAN+rVV10 elastic constants in VASP, 6 runs (100 atoms): 664 to 1,233 s each on 16 vCPUs (AMD EPYC, Intel Xeon).", "HSE06 levels in VASP, 4 runs (100 atoms): 132 to 318 s each on 16 vCPUs (AMD EPYC, Intel Xeon).", "r²SCAN optical spectrum in VASP, 4 runs (100 atoms): 378 to 874 s each on 16 vCPUs (AMD EPYC, Intel Xeon)."]}